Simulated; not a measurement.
{"formula": "Rb2BiCuBr6", "space_group": "Fm-3m", "property": "electric field gradients and quadrupole couplings", "method": {"name": "r²SCAN+rVV10", "program": "dft", "known_error": "In our tests on 74 crystals, 83 quadrupole couplings of various elements lay typically 10% from the measured ones, and within 25% four times in five, though small ones can be far off."}, "notes": ["The gradients are for atoms at rest. Vzz is the tensor's principal value of largest size. A coupling is the size of eQVzz/h, for the isotope's tabulated quadrupole moment Q (Stone, IAEA, INDC(NDS)-0833, 2021).", "Spin–orbit coupling is left out, which can move the gradients at and beside Bi. In our tests it moved some heavy elements' by next to nothing, and Bi's in Bi₂Se₃ by over half.", "The remaining notes are on the crystal's structure and ground state.", "r²SCAN binds monovalent Cu in halides too weakly against divalent Cu and the metal, by 0.3 to 0.5 eV for each Cu atom in our tests against measurement. So it makes the real CuCl, CuBr and CuI unstable, and halides with less Cu too stable.", "r²SCAN+rVV10 puts Cu's and Ag's filled d levels too high, so such a compound's gap is typically 1 to 2 eV too narrow, and can close.", "With spin–orbit coupling a gap in r²SCAN+rVV10 is usually too narrow, so it needn't be nearer the real one than the gap without."], "structure": {"cell": {"a": 10.883}, "sites": [["Rb", "8c", 0.25, 0.25, 0.25], ["Bi", "4a", 0, 0, 0], ["Cu", "4b", 0.5, 0.5, 0.5], ["Br", "24e", 0.2613, 0, 0]], "relaxed_in": "r²SCAN+rVV10", "starting_structure": "a calculated one from the Alexandria database"}, "values": {"sites": {"Rb": {"Vzz_1e21_V_per_m2": 0.0}, "Bi": {"Vzz_1e21_V_per_m2": 0.0}, "Cu": {"Vzz_1e21_V_per_m2": 0.0}, "Br": {"Vzz_1e21_V_per_m2": 28.3, "asymmetry": 0.0, "Vzz_axis": "along ⟨100⟩ (along its bonds to Bi and Cu)", "isotope": "79Br", "quadrupole_coupling_size_MHz": 211, "highest_NQR_line_MHz": 106}}}, "ground_state": {"method": "r²SCAN+rVV10", "program": "dft", "energy_above_hull_meV_per_atom": 39, "magnetic_order": "none"}, "notes_on_the_results": {"notes": ["Among the atoms of Br, Vzz lies along 3 different directions.", "By Löwdin's projections, Br's p orbital along the axis of Vzz holds 1.66 electrons, and the two across it 1.94 each on average. These counts move charge from anions to cations, so they compare only between sites with like neighbours, and to about 0.03 electron. In our tests such counts followed large changes of a gradient, but not always those of about 10%."]}, "run_times": {"this_property": ["r²SCAN+rVV10 single point with electric field gradients (10 atoms, 5×5×5 k-mesh): 7 s on 4 vCPUs (AMD EPYC).", "r²SCAN+rVV10 single point (10 atoms, 5×5×5 k-mesh): 8 s on 4 vCPUs (AMD EPYC).", "Together these used 60 vCPU-seconds."]}}